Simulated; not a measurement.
{"formula": "CaPdAuGa2", "space_group": "P4/nmm", "property": "optical response and colour of a metal", "method": {"name": "r²SCAN", "program": "dft", "known_error": "In our tests on 21 metals, its reflectance near 633 nm missed the measured one by 4 percentage points in the median, but by 19 to 28 in copper, TiN and AuAl₂, and in an earlier test by 38 in VN."}, "notes": ["The spectrum is that of independent particles, without local fields or spin–orbit coupling. The free electrons' damping isn't calculated, but taken as 0.1 eV. The transitions between bands are smeared by 0.1 eV, and their lifetimes, which would smooth peaks and dips, are left out.", "A reflectance is a flat surface's at normal incidence, and the colour is that of its mirror reflection in daylight. They and ε are means over polarisations. The film is free-standing and has that mean ε, and the sunlight is AM1.5G. The sphere is far smaller than the wavelength, and a value for a range is a mean over photon energy.", "r²SCAN puts the filled d bands of Au too high, so any transitions from them begin too low, in a true metal by some tenths of an eV.", "The lowest plasmon is taken as the first energy at which ε₁ rises through zero with an ε₂ under 2, or under 5 if that zero is sharp. The strongest peak of energy loss can lie far higher. Over 8 eV ε₁ often grazes zero, so the plasmon can be many eV wide, and another zero could have counted. Its energy hasn't been tested against measurement."], "values": {"unscreened_plasma_energy_of_free_electrons_eV": 4.73, "least_unscreened_plasma_energy_over_polarisations_eV": 3.15, "polarisation_of_plasmon_and_onset": "across c", "lowest_plasmon_eV": 11.98, "interband_onset_eV": null, "reflectance_percent": {"450 nm": 59, "550 nm": 71, "633 nm": 72, "650 nm": 72}, "permittivity_at_633_nm": {"ε1": -15, "ε2": 17}, "interband_ε2": {"0.5 eV": 62, "0.75 eV": 67, "1 eV": 46, "1.25 eV": 31, "1.5 eV": 26, "2 eV": 16, "3 eV": 6.4, "5 eV": 6.5}, "plasmonic_quality_−ε1/ε2_at_633_nm": 0.89, "colour_CIELAB": {"L*": 87, "a*": -2, "b*": 10, "C*": 10}, "sunlight_absorbed_by_an_opaque_piece_percent": 30, "daylight_through_a_10_nm_film_percent": 31, "width_of_hyperbolic_range_eV": 0.0, "absorption_of_a_small_sphere_in_water_um2_per_um3": {"400 to 700 nm": 26, "700 to 1350 nm": 4.1}, "mean_interband_ε2_from_800_to_2500_nm": 47}, "structure": {"origin_choice": 2, "cell": {"a": 4.175, "c": 11.08}, "sites": [["Ca", "2c", 0.25, 0.25, 0.2499], ["Pd", "2a", 0.75, 0.25, 0], ["Au", "2c", 0.25, 0.25, 0.6449], ["Ga", "2b", 0.75, 0.25, 0.5], ["Ga", "2c", 0.25, 0.25, 0.8739]], "relaxed_in": "r²SCAN", "starting_structure": "a calculated one from the Open Quantum Materials Database"}, "ground_state": {"method": "r²SCAN", "program": "dft", "energy_above_hull_meV_per_atom": 22, "magnetic_order": "none"}, "notes_on_the_results": {"notes": ["The free electrons' plasma energy is 4.73 eV (5.3 across c and 3.2 along c). The plasmon is given for light polarised across c, where the crystal conducts best. With the transitions between bands, the lowest plasmon lies at 11.98 eV, where that polarisation's ε₁ rises through zero and ε₂, with the free electrons' part, is 1.3.", "For light polarised across c, the ε₂ of the transitions between bands is already over 1 at 0.3 eV, the lowest energy that is looked at, so no onset is given. A clear window, in which it stays under 1 just above the plasmon, is looked for only where the plasmon lies under 5 eV.", "At 633 nm, depending on the polarisation, it reflects 69% across c and 77% along c, a contrast of 8 points.", "The absorption of a small sphere of it in water has no strong, clear peak between 0.5 and 5 eV, but rises to 75 μm² per μm³ by 5 eV. The sphere's plasmon needs ε₁ near −3.5 and a small ε₂.", "From 3.67 eV to 4.73 eV, ε₁ is negative for one polarisation and positive for another, and that is the widest of several such stretches. But to count as hyperbolic it has to be larger in size than ε₂ in both, and no such range is 0.05 eV wide. Within that stretch it comes nearest at 3.94 eV, where ε is −1.7 + 5.5i across c and 1.9 + 6.3i along c."]}, "run_times": {"this_property": ["r²SCAN single point with independent-particle optics (10 atoms, 324 k-points, 162-point k-mesh for the optics, 155 bands, k·p interpolation between the k-points): 2.2 min on 4 vCPUs (AMD EPYC)."]}}